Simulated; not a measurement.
{"formula": "Cs3NbCl8", "space_group": "P6_3mc", "property": "relaxed structure and formation energy", "method": {"name": "r²SCAN+rVV10", "program": "dft"}, "notes": ["A learned potential took the relaxation's first steps, and DFT finished it. No distortion of lower symmetry was looked for, except any that an order of spins or orbitals brings, so the crystal may be unstable against one.", "The hull is built from a list of measured and predicted phases of these elements, in the same method. Most of those were relaxed by a learned potential and then loosely by DFT, which in a few left the potential's cell as it was.", "In our tests the cohesive energies of 22 transition metals missed by 0.4 eV per atom on average, and a compound carries its elements' errors in proportion.", "A label such as Cl1 counts that element's sites, in the structure's order.", "The formation energy is relative to bcc Cs, bcc Nb and Cl₂ molecules.", "Our list of phases has no other structure of this formula, so none was compared.", "The gap of a halide in r²SCAN+rVV10 is typically 25 to 35% too narrow, by our tests."], "structure": {"cell": {"a": 9.992, "c": 8.982}, "sites": [["Cs", "6c", 0.1532, 0.8468, 0], ["Nb", "2b", "1/3", "2/3", 0.451], ["Cl", "2a", 0, 0, 0.2533], ["Cl", "2b", "1/3", "2/3", 0.94], ["Cl", "6c", 0.2221, 0.7779, 0.6058], ["Cl", "6c", 0.446, 0.554, 0.3019]], "relaxed_in": "r²SCAN+rVV10", "before_relaxation": {"source": "a calculated one from the Alexandria database", "space_group": "P6_3mc", "cell": {"a": 10.326, "c": 9.616}, "sites": [["Cs", "6c", 0.1526, 0.8474, 0], ["Nb", "2b", "1/3", "2/3", 0.4648], ["Cl", "2a", 0, 0, 0.2562], ["Cl", "2b", "1/3", "2/3", 0.9694], ["Cl", "6c", 0.2243, 0.7757, 0.6107], ["Cl", "6c", 0.4425, 0.5575, 0.3243]]}}, "values": {"formation_energy_eV_per_atom": -1.973, "energy_above_hull_meV_per_atom": 46, "cohesive_energy_eV_per_atom": 3.61, "band_gap_eV": 1.19, "gap_is_direct": true, "least_direct_gap_eV": 1.19, "density_g_per_cm3": 3.32, "volume_Å3_per_atom": 32.36, "magnetic_order": "none", "dimensions_of_bonding": 3, "is_polar": true, "nearest_neighbours_Å": {"Nb–Cl": 2.37, "Cs–Cl": 3.16}, "neighbours": {"Cs": "10 Cl at 3.16 to 3.95 Å", "Nb": "6 Cl at 2.37 Å [NbCl₆ octahedron]", "Cl1": "6 Cs (3 at 3.45 and 3 at 3.49 Å)", "Cl2": "3 Cs at 3.16 Å", "Cl3": "1 Nb at 2.37 Å and 3 Cs (2 at 3.54 and 1 at 3.74 Å)", "Cl4": "1 Nb at 2.37 Å and 4 Cs (2 at 3.85 and 2 at 3.95 Å)"}, "lowest_mixture_of_other_formulas": [{"formula": "CsNbCl6", "space_group": "C2/c", "share_of_atoms": 0.667, "formation_energy_eV_per_atom": -1.857, "structure_is_from": "the Materials Project"}, {"formula": "CsCl", "space_group": "Pm-3m", "share_of_atoms": 0.333, "formation_energy_eV_per_atom": -2.341, "structure_is_from": "the Materials Project"}], "energy_above_that_mixture_meV_per_atom": 46}, "notes_on_the_results": {"notes": ["No moments survive from a start with parallel spins.", "The band gap is direct, at M. The valence bands are as high at Γ, to within 0.01 eV."], "on_the_method": {"known_error": "On compounds with a large volume per atom in our tests, it missed measured formation enthalpies by 0.06 eV per atom and volumes by 1.7% on average. Its competing phases and elements may have used any of our builds. Put on one zero, their energies agreed within 0.13 meV per atom in nine of ten, but about one magnetic run in fifty ended in another state."}}, "run_times": {"relaxation_and_ground_state": ["The learned potential PET-MAD, first guess at the structure, which DFT may not use (24 atoms): 15 s on 4 vCPUs (AMD EPYC).", "r²SCAN+rVV10 single point, 2 runs (24 atoms): 22 s (80 k-points) and 60 s (3×3×3 k-mesh, spin-polarised) on 4 vCPUs (Intel Xeon).", "r²SCAN+rVV10 relaxation (24 atoms, 3×3×3 k-mesh, 6 steps): 80 s on 4 vCPUs (Intel Xeon Platinum 8488C).", "r²SCAN+rVV10 single point with band energies (24 atoms, 3×3×3 k-mesh, bands at 39 k-points): 3 s on one H100 GPU.", "r²SCAN+rVV10 single point with band energies (24 atoms, 3×3×3 k-mesh, bands at 19 k-points): 48 s on 4 vCPUs (Intel Xeon 6975P-C).", "Together these used 15 vCPU-minutes and 3 s of an H100."]}}